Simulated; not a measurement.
{"formula": "Ba2Mg2SnSi", "space_group": "P4mm", "property": "plasma frequency and Fermi velocity", "method": {"name": "r²SCAN", "program": "The DFT code and BoltzTraP2 26.3.1", "known_error": "In our tests on 28 metals, its plasma frequencies missed the measured ones by 13% in the median and were mostly too high, most of all in the magnets Fe and FeSn, at 1.7 and 2.6 times the measured."}, "notes": ["BoltzTraP2 interpolated the bands from 1785 irreducible k-points. The sums over the Fermi surface are at 300 K, without spin–orbit coupling. The plasma frequency is Drude's, unscreened. All electrons are taken to have one mean free path λ, which isn't calculated. Correlations that make electrons heavier are left out."], "caution": "Some of these results are doubtful; see the notes after them.", "values": {"plasma_frequency_eV": 1.22, "rms_fermi_velocity_1e5_m_per_s": 4.46, "resistivity_times_mean_free_path_1e-16_ohm_m2": 156, "lowest_plasma_frequency_eV": 0.74, "highest_plasma_frequency_eV": 1.4, "resistivity_times_mean_free_path_along_best_axis_1e-16_ohm_m2": 125, "resistivity_times_mean_free_path_along_worst_axis_1e-16_ohm_m2": 309}, "structure": {"cell": {"a": 4.794, "c": 8.041}, "sites": [["Ba", "1a", 0, 0, 0], ["Ba", "1b", 0.5, 0.5, 0.3278], ["Mg", "2c", 0.5, 0, 0.6777], ["Sn", "1a", 0, 0, 0.4592], ["Si", "1b", 0.5, 0.5, 0.8723]], "relaxed_in": "r²SCAN", "starting_structure": "a calculated one from the Open Quantum Materials Database"}, "ground_state": {"method": "r²SCAN", "program": "dft", "energy_above_hull_meV_per_atom": 16, "magnetic_order": "none"}, "notes_on_the_results": {"notes": ["The plasma frequency is 1.40 eV in the ab plane and 0.74 along c, with a root mean square of 1.22. On their own k-mesh, these sums have 0.088 states per eV and atom at the Fermi level.", "The resistivity times λ is 125 × 10⁻¹⁶ Ω m² in the ab plane and 309 along c, with a harmonic mean of 156.", "In this method it has few carriers, whose number rests on a slight overlap of the bands, so these figures are only rough."]}, "run_times": {"this_property": ["r²SCAN single point with band energies, 2 runs (6 atoms, 256 k-points): 12 s (bands at 50 k-points) and 14 s (bands at 126 k-points) on 4 vCPUs (AMD EPYC).", "r²SCAN single point with band energies, 7 runs (6 atoms, 256 k-points): from 9 s (bands at 320 k-points) to 37 s (bands at 1,785 k-points) on 16 vCPUs (AMD EPYC), summing to 1.8 min.", "BoltzTraP2, band interpolation and Boltzmann transport, 5 runs (6 atoms, 4 bands): from 2 s (50 irreducible k-points) to 20 s (1,785 irreducible k-points) on 4 vCPUs (Intel Xeon), summing to 33 s.", "Together these used 33 vCPU-minutes."]}}